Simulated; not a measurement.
{"material": "amorphous Hf₀.₇Ta₀.₃O₂.₁₅ on SiGe₃", "family": "amorphous insulators on silicon, germanium and other cubic channels", "design": {"channel": "SiGe3", "host": "Hf", "guest": "Ta", "share": 0.3, "nitrogen": 0}, "what": "one periodic stack of amorphous Hf₀.₇Ta₀.₃O₂.₁₅ and SiGe₃(001), with two interfaces", "formula": "Hf28Ta12Ge64O102Si24", "method": "A stack is periodic, with two abrupt interfaces on SiGe₃(001), and has no native oxide, interlayer, hydrogen or fixed charge. The insulator has just enough extra anions to take the electrons of the faces' cut bonds. The channel is an unstrained, ordered cell of eight atoms, and not a random alloy. The insulator was melted and quenched between the faces by the learned potential PET-MAD, with every mass set to 25 u, under restraints that keep the channel whole, its back bonds free of anions, the anions apart and the film unpolarised. Then r²SCAN relaxed it for up to about eight steps at one k-point, with the channel's inner planes held, and lined up the two sides by the potentials at their atoms. The insulator's edges are medians over 6 cells of the glass alone, which PET-MAD quenched and r²SCAN relaxed. They are from PBE0 with 1/ε∞ of exact exchange, in one snapshot of PET-MAD's zero-point and 300 K vibrations. The channel's edges are HSE06's at r²SCAN's lattice, with the valence edge raised as spin–orbit coupling raises r²SCAN's. The code is our DFT code, but for the channel's lattice and spin–orbit shift and the glass's ε∞, which are VASP's.", "check_against_measurements": {"summary": "This method failed its check, against internal photoemission from one group on 12 channels and photoemission from seven groups on silicon. Between channels, a change in the insulator's conduction edge over the channel's valence edge was 0.68 eV off (root mean square), where 0.5 was allowed and predicting no change gives 0.70. A change of insulator was 0.69 eV off for electrons, against 0.64, and 0.87 for holes, against 0.92. Without silica, both were about twice as far off as predicting no change. Against internal photoemission, the conduction edges of insulators other than silica lay 0.5 eV too low on silicon, on average, and 0.5 eV too high on germanium. Barriers for holes were 0.7 eV too high on average, and Al₂O₃'s and HfO₂'s on silicon 0.9 to 2.3 eV too high. Nine of the alloy channels weren't compared, SiGe among them. The channel's gap, which the barrier for electrons subtracts, is unchecked, as are the density, the permittivity and the bonds.", "properties": {}}, "caveats": ["The potential feels no long-range field, and it sets where the ions near the interface end up, and so the interface's dipole. Melting eight pairs again in r²SCAN moved their mean barriers by up to 0.7 eV, and the standard errors leave that out.", "A stack has a gap if r²SCAN gives it over 0.3 eV at its one k-point. The others are averaged in, and the mean is unsound if they are the majority.", "By our own rule, a cell is partly crystallised if its cations' strongest Bragg peak is over half a perfect crystal's. Glassy ones have 0.15 to 0.4 of it, and some lie between.", "The hybrid's gaps of these glasses can miss those of real films by about 2 eV either way. Silica's is 9.9 eV against a measured 8.9 (Afanas'ev and Stesmans, 2000)."], "this_stack": {"electron_barrier_ev": 1.7, "hole_barrier_ev": 3.242, "r2scan_gap_at_one_k_point_ev": 1.018}, "mean_of_all_stacks": {"electron_barrier_ev": 1.61, "hole_barrier_ev": 3.33, "percent_with_a_gap": 90.0}, "partly_crystallised": false, "strongest_bragg_peak_of_the_cations": 0.349, "mean_atom_of_the_channel_faces": {"bonds_to_insulator_anions": 2.0, "bonds_to_insulator_cations": 0.0, "bonds_along_the_face": 0.0, "share_with_under_four_bonds": 0.0}, "largest_force_left_ev_angstrom": 0.116, "quench_ps": 13.8, "structure_from_learned_potential": {"lattice_angstrom": [[11.229, 0.0, 0.0], [0.0, 11.229, 0.0], [0.0, 0.0, 32.174]], "sites_fractional": [["Ge", 0.0111, 0.0119, 0.4273], ["Ge", 0.2037, 0.2325, 0.4346], ["Ge", 0.0018, 0.4923, 0.431], ["Ge", 0.2995, 0.7718, 0.439], ["Ge", 0.4957, 0.9902, 0.4278], ["Ge", 0.701, 0.2006, 0.4414], ["Ge", 0.5136, 0.5153, 0.4347], ["Ge", 0.8095, 0.7955, 0.4451], ["Ge", 0.362, 0.1266, 0.3929], ["Ge", 0.381, 0.628, 0.3893], ["Ge", 0.8606, 0.1258, 0.3918], ["Ge", 0.8776, 0.636, 0.3953], ["Si", 0.1198, 0.3721, 0.386], ["Si", 0.1422, 0.8737, 0.3939], ["Si", 0.6243, 0.3662, 0.3961], ["Si", 0.6424, 0.8704, 0.3947], ["Si", 0.2498, 0.9989, 0.3487], ["Si", 0.2507, 0.5, 0.3489], ["Si", 0.7479, 0.9961, 0.3487], ["Si", 0.7486, 0.4989, 0.3533], ["Ge", 0.9915, 0.2475, 0.3475], ["Ge", 0.0073, 0.7538, 0.3507], ["Ge", 0.4974, 0.2515, 0.3509], ["Ge", 0.5114, 0.754, 0.3492], ["Ge", 0.1264, 0.1236, 0.3054], ["Ge", 0.3736, 0.3764, 0.3054], ["Ge", 0.1264, 0.6236, 0.3054], ["Ge", 0.3736, 0.8764, 0.3054], ["Ge", 0.6264, 0.1236, 0.3054], ["Ge", 0.8736, 0.3764, 0.3054], ["Ge", 0.6264, 0.6236, 0.3054], ["Ge", 0.8736, 0.8764, 0.3054], ["Ge", 0.0014, 0.9986, 0.2608], ["Ge", 0.2486, 0.2514, 0.2608], ["Ge", 0.0014, 0.4986, 0.2608], ["Ge", 0.2486, 0.7514, 0.2608], ["Ge", 0.5014, 0.9986, 0.2608], ["Ge", 0.7486, 0.2514, 0.2608], ["Ge", 0.5014, 0.4986, 0.2608], ["Ge", 0.7486, 0.7514, 0.2608], ["Ge", 0.3736, 0.1236, 0.2172], ["Ge", 0.3736, 0.6236, 0.2172], ["Ge", 0.8736, 0.1236, 0.2172], ["Ge", 0.8736, 0.6236, 0.2172], ["Si", 0.1264, 0.3764, 0.2172], ["Si", 0.1264, 0.8764, 0.2172], ["Si", 0.6264, 0.3764, 0.2172], ["Si", 0.6264, 0.8764, 0.2172], ["Si", 0.2486, 0.9986, 0.1745], ["Si", 0.2486, 0.4986, 0.1745], ["Si", 0.7486, 0.9986, 0.1745], ["Si", 0.7486, 0.4986, 0.1745], ["Ge", 0.0014, 0.2514, 0.1745], ["Ge", 0.0014, 0.7514, 0.1745], ["Ge", 0.5014, 0.2514, 0.1745], ["Ge", 0.5014, 0.7514, 0.1745], ["Ge", 0.1264, 0.1236, 0.1309], ["Ge", 0.3736, 0.3764, 0.1309], ["Ge", 0.1264, 0.6236, 0.1309], ["Ge", 0.3736, 0.8764, 0.1309], ["Ge", 0.6264, 0.1236, 0.1309], ["Ge", 0.8736, 0.3764, 0.1309], ["Ge", 0.6264, 0.6236, 0.1309], ["Ge", 0.8736, 0.8764, 0.1309], ["Ge", 0.0008, 0.0032, 0.0828], ["Ge", 0.2486, 0.2495, 0.0859], ["Ge", 0.0037, 0.4983, 0.0846], ["Ge", 0.2471, 0.7533, 0.0836], ["Ge", 0.4992, 0.003, 0.0855], ["Ge", 0.7534, 0.2489, 0.0855], ["Ge", 0.4962, 0.508, 0.0882], ["Ge", 0.7486, 0.7537, 0.0872], ["Ge", 0.3624, 0.1158, 0.0405], ["Ge", 0.373, 0.6236, 0.0404], ["Ge", 0.8785, 0.1343, 0.0359], ["Ge", 0.8683, 0.6227, 0.0446], ["Si", 0.1376, 0.3801, 0.0413], ["Si", 0.1331, 0.8845, 0.0381], ["Si", 0.6298, 0.3882, 0.0506], ["Si", 0.6383, 0.8907, 0.0446], ["Si", 0.2315, 0.017, 0.9883], ["Si", 0.2848, 0.4692, 0.9971], ["Si", 0.7757, 0.9818, 0.9957], ["Si", 0.741, 0.5022, 0.003], ["Ge", 0.0346, 0.2475, 0.9937], ["Ge", 0.9804, 0.7668, 0.0034], ["Ge", 0.489, 0.273, 0.014], ["Ge", 0.4947, 0.7788, 0.0071], ["O", 0.1389, 0.0496, 0.6225], ["Ta", 0.6846, 0.1594, 0.798], ["O", 0.0685, 0.1215, 0.7091], ["O", 0.5479, 0.7895, 0.8793], ["Hf", 0.4117, 0.8694, 0.9253], ["Ta", 0.0498, 0.9952, 0.6668], ["O", 0.855, 0.8585, 0.5937], ["O", 0.9679, 0.8349, 0.6678], ["O", 0.8926, 0.4417, 0.7092], ["Hf", 0.317, 0.1276, 0.6245], ["O", 0.1307, 0.1228, 0.9826], ["O", 0.6135, 0.5966, 0.4642], ["O", 0.327, 0.5469, 0.7465], ["O", 0.7342, 0.0127, 0.9475], ["O", 0.7637, 0.0281, 0.7645], ["O", 0.5361, 0.4313, 0.6598], ["Ta", 0.2828, 0.5694, 0.8983], ["Hf", 0.6165, 0.5826, 0.6325], ["O", 0.5525, 0.024, 0.7033], ["O", 0.6392, 0.2102, 0.7444], ["O", 0.4879, 0.5629, 0.5884], ["O", 0.2384, 0.255, 0.5861], ["O", 0.7335, 0.4919, 0.5288], ["Hf", 0.7974, 0.8402, 0.7655], ["Hf", 0.9736, 0.3006, 0.6916], ["O", 0.9154, 0.9133, 0.4559], ["Hf", 0.1893, 0.9915, 0.8736], ["O", 0.5313, 0.0981, 0.8076], ["O", 0.288, 0.1515, 0.6811], ["O", 0.6766, 0.6979, 0.7671], ["O", 0.5877, 0.2168, 0.976], ["O", 0.9021, 0.7003, 0.7441], ["O", 0.8104, 0.7497, 0.4979], ["Ta", 0.3077, 0.885, 0.754], ["Ta", 0.6229, 0.3029, 0.6081], ["O", 0.6546, 0.5796, 0.9743], ["O", 0.5369, 0.0182, 0.9104], ["O", 0.7051, 0.0763, 0.8628], ["O", 0.7003, 0.8565, 0.8239], ["O", 0.7711, 0.7453, 0.9075], ["O", 0.0205, 0.3147, 0.9442], ["Ta", 0.7356, 0.7904, 0.5484], ["Hf", 0.7247, 0.0724, 0.6969], ["O", 0.7207, 0.1939, 0.5834], ["Ta", 0.3085, 0.4928, 0.8011], ["O", 0.2405, 0.3344, 0.475], ["O", 0.7156, 0.4378, 0.6129], ["O", 0.2525, 0.3324, 0.7893], ["O", 0.4027, 0.8845, 0.4561], ["Hf", 0.6466, 0.168, 0.9237], ["O", 0.9902, 0.3463, 0.5418], ["O", 0.8905, 0.4035, 0.4536], ["Hf", 0.7828, 0.5568, 0.7348], ["Ta", 0.9489, 0.745, 0.896], ["O", 0.7523, 0.6336, 0.6781], ["O", 0.0928, 0.8438, 0.8833], ["O", 0.2367, 0.5131, 0.952], ["Ta", 0.2538, 0.5003, 0.4924], ["O", 0.997, 0.3726, 0.8566], ["O", 0.3148, 0.727, 0.9155], ["O", 0.6814, 0.3102, 0.8224], ["O", 0.5244, 0.2511, 0.8862], ["Ta", 0.5575, 0.332, 0.708], ["O", 0.0647, 0.1257, 0.8711], ["O", 0.2813, 0.1614, 0.8587], ["O", 0.4006, 0.3107, 0.725], ["O", 0.654, 0.2301, 0.6666], ["O", 0.9073, 0.5664, 0.8894], ["Hf", 0.8067, 0.035, 0.5891], ["Hf", 0.1517, 0.2759, 0.8397], ["O", 0.5905, 0.7209, 0.5358], ["O", 0.8372, 0.4257, 0.9769], ["O", 0.8164, 0.2282, 0.9106], ["O", 0.7035, 0.9518, 0.5454], ["Hf", 0.8428, 0.3688, 0.5105], ["O", 0.4317, 0.8235, 0.7865], ["O", 0.1879, 0.7566, 0.7635], ["Hf", 0.4471, 0.1024, 0.8601], ["O", 0.1173, 0.5493, 0.8004], ["O", 0.256, 0.9847, 0.938], ["O", 0.3894, 0.8905, 0.9887], ["O", 0.9544, 0.0969, 0.566], ["O", 0.1012, 0.1228, 0.4552], ["O", 0.8705, 0.1556, 0.8158], ["O", 0.0994, 0.1818, 0.7866], ["Hf", 0.8895, 0.1019, 0.8738], ["O", 0.0016, 0.7215, 0.9503], ["O", 0.1226, 0.6215, 0.8797], ["O", 0.8749, 0.8798, 0.99], ["Hf", 0.3704, 0.4063, 0.5925], ["Ta", 0.9744, 0.5312, 0.8315], ["Hf", 0.155, 0.74, 0.8279], ["Hf", 0.0543, 0.7592, 0.7187], ["O", 0.6993, 0.4462, 0.9049], ["O", 0.7316, 0.685, 0.5988], ["O", 0.431, 0.4765, 0.4835], ["O", 0.3089, 0.0499, 0.7596], ["O", 0.1577, 0.9075, 0.703], ["O", 0.4625, 0.4497, 0.812], ["O", 0.8562, 0.5069, 0.7948], ["O", 0.195, 0.9139, 0.8172], ["O", 0.8882, 0.0536, 0.6549], ["Hf", 0.6173, 0.628, 0.9149], ["O", 0.3874, 0.8525, 0.7032], ["O", 0.9897, 0.2918, 0.6323], ["O", 0.0948, 0.5322, 0.4735], ["O", 0.4503, 0.2479, 0.6188], ["O", 0.2835, 0.6703, 0.4814], ["O", 0.7551, 0.8821, 0.7074], ["Hf", 0.9586, 0.0915, 0.7636], ["O", 0.2967, 0.4703, 0.6425], ["O", 0.751, 0.2312, 0.4916], ["O", 0.415, 0.9768, 0.6228], ["O", 0.2509, 0.4246, 0.8614], ["Hf", 0.5684, 0.7343, 0.8152], ["Hf", 0.5697, 0.5444, 0.5266], ["Hf", 0.5797, 0.4162, 0.858], ["O", 0.1399, 0.3485, 0.711], ["O", 0.5882, 0.0943, 0.4555], ["Hf", 0.6919, 0.9026, 0.8869], ["O", 0.6329, 0.4531, 0.7362], ["O", 0.9685, 0.9153, 0.7603], ["O", 0.68, 0.9658, 0.6396], ["O", 0.2631, 0.483, 0.5484], ["Hf", 0.8817, 0.4003, 0.918], ["O", 0.4593, 0.5307, 0.9008], ["O", 0.364, 0.9455, 0.8689], ["Hf", 0.2446, 0.2052, 0.7378], ["Ta", 0.5069, 0.9095, 0.6647], ["O", 0.3154, 0.6428, 0.835], ["O", 0.1176, 0.6187, 0.6911], ["Hf", 0.2331, 0.4944, 0.697], ["O", 0.5752, 0.759, 0.6531], ["Hf", 0.0555, 0.2326, 0.5806], ["O", 0.9662, 0.7149, 0.8325], ["O", 0.8616, 0.1888, 0.7226], ["O", 0.5323, 0.3665, 0.5601], ["Hf", 0.7835, 0.8001, 0.6498], ["O", 0.3893, 0.3732, 0.9875], ["O", 0.5441, 0.7641, 0.9535], ["O", 0.626, 0.5925, 0.8483], ["O", 0.881, 0.9233, 0.8834]]}, "structure_after_r2scan": {"lattice_angstrom": [[11.229, 0.0, 0.0], [0.0, 11.229, 0.0], [0.0, 0.0, 32.174]], "sites_fractional": [["Ge", 0.0098, 0.0081, 0.4272], ["Ge", 0.202, 0.2284, 0.4334], ["Ge", 0.9984, 0.4893, 0.4294], ["Ge", 0.299, 0.7695, 0.4377], ["Ge", 0.4942, 0.9878, 0.4275], ["Ge", 0.6992, 0.1971, 0.4407], ["Ge", 0.5108, 0.5106, 0.4344], ["Ge", 0.8068, 0.7943, 0.4448], ["Ge", 0.362, 0.1243, 0.3928], ["Ge", 0.3804, 0.6246, 0.389], ["Ge", 0.8603, 0.1229, 0.3922], ["Ge", 0.8778, 0.6362, 0.3955], ["Si", 0.1177, 0.3684, 0.3857], ["Si", 0.1417, 0.8728, 0.3939], ["Si", 0.6225, 0.3633, 0.3967], ["Si", 0.6414, 0.87, 0.3948], ["Si", 0.2489, 0.9979, 0.3484], ["Si", 0.2486, 0.4978, 0.3484], ["Si", 0.7475, 0.9952, 0.3483], ["Si", 0.7479, 0.4984, 0.3532], ["Ge", 0.9895, 0.2452, 0.347], ["Ge", 0.007, 0.7542, 0.3503], ["Ge", 0.4967, 0.2506, 0.3504], ["Ge", 0.5111, 0.7528, 0.3489], ["Ge", 0.1264, 0.1236, 0.3054], ["Ge", 0.3736, 0.3764, 0.3054], ["Ge", 0.1264, 0.6236, 0.3054], ["Ge", 0.3736, 0.8764, 0.3054], ["Ge", 0.6264, 0.1236, 0.3054], ["Ge", 0.8736, 0.3764, 0.3054], ["Ge", 0.6264, 0.6236, 0.3054], ["Ge", 0.8736, 0.8764, 0.3054], ["Ge", 0.0014, 0.9986, 0.2608], ["Ge", 0.2486, 0.2514, 0.2608], ["Ge", 0.0014, 0.4986, 0.2608], ["Ge", 0.2486, 0.7514, 0.2608], ["Ge", 0.5014, 0.9986, 0.2608], ["Ge", 0.7486, 0.2514, 0.2608], ["Ge", 0.5014, 0.4986, 0.2608], ["Ge", 0.7486, 0.7514, 0.2608], ["Ge", 0.3736, 0.1236, 0.2172], ["Ge", 0.3736, 0.6236, 0.2172], ["Ge", 0.8736, 0.1236, 0.2172], ["Ge", 0.8736, 0.6236, 0.2172], ["Si", 0.1264, 0.3764, 0.2172], ["Si", 0.1264, 0.8764, 0.2172], ["Si", 0.6264, 0.3764, 0.2172], ["Si", 0.6264, 0.8764, 0.2172], ["Si", 0.2486, 0.9986, 0.1745], ["Si", 0.2486, 0.4986, 0.1745], ["Si", 0.7486, 0.9986, 0.1745], ["Si", 0.7486, 0.4986, 0.1745], ["Ge", 0.0014, 0.2514, 0.1745], ["Ge", 0.0014, 0.7514, 0.1745], ["Ge", 0.5014, 0.2514, 0.1745], ["Ge", 0.5014, 0.7514, 0.1745], ["Ge", 0.1264, 0.1236, 0.1309], ["Ge", 0.3736, 0.3764, 0.1309], ["Ge", 0.1264, 0.6236, 0.1309], ["Ge", 0.3736, 0.8764, 0.1309], ["Ge", 0.6264, 0.1236, 0.1309], ["Ge", 0.8736, 0.3764, 0.1309], ["Ge", 0.6264, 0.6236, 0.1309], ["Ge", 0.8736, 0.8764, 0.1309], ["Ge", 0.9989, 0.0023, 0.0829], ["Ge", 0.2484, 0.2477, 0.0861], ["Ge", 0.0024, 0.4984, 0.0852], ["Ge", 0.2469, 0.7516, 0.0841], ["Ge", 0.498, 0.0021, 0.0857], ["Ge", 0.7532, 0.248, 0.0863], ["Ge", 0.4959, 0.507, 0.0889], ["Ge", 0.7489, 0.7526, 0.0876], ["Ge", 0.3599, 0.1119, 0.0399], ["Ge", 0.3708, 0.6196, 0.0405], ["Ge", 0.8729, 0.131, 0.0357], ["Ge", 0.8653, 0.62, 0.0442], ["Si", 0.1324, 0.3761, 0.0418], ["Si", 0.1298, 0.8803, 0.0384], ["Si", 0.6266, 0.3842, 0.0513], ["Si", 0.6346, 0.8856, 0.0447], ["Si", 0.2251, 0.0116, 0.9893], ["Si", 0.2804, 0.4637, 0.9989], ["Si", 0.771, 0.9762, 0.9967], ["Si", 0.735, 0.498, 0.004], ["Ge", 0.0307, 0.2417, 0.995], ["Ge", 0.9764, 0.7652, 0.0038], ["Ge", 0.485, 0.2706, 0.0154], ["Ge", 0.491, 0.7737, 0.008], ["O", 0.122, 0.0466, 0.6228], ["Ta", 0.6716, 0.1508, 0.7996], ["O", 0.0527, 0.1161, 0.71], ["O", 0.5359, 0.7815, 0.8801], ["Hf", 0.4013, 0.8598, 0.9261], ["Ta", 0.0337, 0.9912, 0.6673], ["O", 0.8379, 0.8555, 0.5948], ["O", 0.9517, 0.8303, 0.6685], ["O", 0.8741, 0.4353, 0.7088], ["Hf", 0.2999, 0.1256, 0.6249], ["O", 0.127, 0.1189, 0.9825], ["O", 0.6063, 0.5937, 0.4652], ["O", 0.311, 0.537, 0.7472], ["O", 0.7252, 0.0052, 0.9488], ["O", 0.7479, 0.0206, 0.7658], ["O", 0.5208, 0.4294, 0.6627], ["Ta", 0.272, 0.5593, 0.8997], ["Hf", 0.5988, 0.5797, 0.6337], ["O", 0.5375, 0.0175, 0.7055], ["O", 0.6248, 0.2048, 0.7465], ["O", 0.4728, 0.5592, 0.5894], ["O", 0.221, 0.2514, 0.5862], ["O", 0.7201, 0.4867, 0.53], ["Hf", 0.7819, 0.8335, 0.7663], ["Hf", 0.958, 0.2947, 0.6929], ["O", 0.9145, 0.9087, 0.4561], ["Hf", 0.1797, 0.9821, 0.8745], ["O", 0.5182, 0.0903, 0.8095], ["O", 0.2684, 0.153, 0.6809], ["O", 0.6606, 0.6926, 0.7676], ["O", 0.5825, 0.2137, 0.9768], ["O", 0.8868, 0.6947, 0.7447], ["O", 0.8001, 0.7496, 0.4984], ["Ta", 0.2919, 0.8781, 0.7563], ["Ta", 0.6029, 0.3009, 0.6096], ["O", 0.6445, 0.5709, 0.9751], ["O", 0.5258, 0.0098, 0.9122], ["O", 0.6938, 0.0658, 0.864], ["O", 0.6886, 0.8471, 0.8254], ["O", 0.7597, 0.7344, 0.9081], ["O", 0.0109, 0.3059, 0.945], ["Ta", 0.7218, 0.7861, 0.5486], ["Hf", 0.7078, 0.0681, 0.6987], ["O", 0.6984, 0.1887, 0.5857], ["Ta", 0.2961, 0.4822, 0.8018], ["O", 0.2368, 0.3329, 0.4734], ["O", 0.6972, 0.4346, 0.6141], ["O", 0.2375, 0.3229, 0.7909], ["O", 0.3999, 0.883, 0.4556], ["Hf", 0.6365, 0.1588, 0.9252], ["O", 0.9772, 0.342, 0.5429], ["O", 0.8841, 0.4077, 0.4537], ["Hf", 0.7677, 0.5513, 0.7355], ["Ta", 0.9378, 0.7362, 0.8967], ["O", 0.7351, 0.6298, 0.6794], ["O", 0.0827, 0.8346, 0.8827], ["O", 0.2288, 0.506, 0.9538], ["Ta", 0.2483, 0.498, 0.491], ["O", 0.9855, 0.3634, 0.8572], ["O", 0.3033, 0.7182, 0.9154], ["O", 0.6717, 0.3011, 0.8244], ["O", 0.5142, 0.2427, 0.8877], ["Ta", 0.5432, 0.3277, 0.7102], ["O", 0.0523, 0.1134, 0.8717], ["O", 0.2697, 0.1525, 0.8603], ["O", 0.3868, 0.3014, 0.7273], ["O", 0.6358, 0.2261, 0.6686], ["O", 0.8968, 0.5576, 0.89], ["Hf", 0.7857, 0.031, 0.5902], ["Hf", 0.1395, 0.2657, 0.8414], ["O", 0.5767, 0.7171, 0.5362], ["O", 0.8287, 0.4201, 0.9773], ["O", 0.8051, 0.2204, 0.9111], ["O", 0.6861, 0.9468, 0.5461], ["Hf", 0.8343, 0.3695, 0.5098], ["O", 0.4174, 0.8164, 0.7877], ["O", 0.1716, 0.7489, 0.7642], ["Hf", 0.4358, 0.0948, 0.8622], ["O", 0.1065, 0.5391, 0.8018], ["O", 0.2464, 0.9757, 0.939], ["O", 0.3826, 0.8822, 0.9894], ["O", 0.9336, 0.0943, 0.5681], ["O", 0.099, 0.1203, 0.4547], ["O", 0.8571, 0.1455, 0.8171], ["O", 0.0852, 0.1731, 0.7881], ["Hf", 0.8773, 0.0924, 0.875], ["O", 0.9926, 0.7152, 0.9506], ["O", 0.1118, 0.6118, 0.8807], ["O", 0.874, 0.8792, 0.9891], ["Hf", 0.3515, 0.4047, 0.5921], ["Ta", 0.9624, 0.5221, 0.8322], ["Hf", 0.1444, 0.7298, 0.829], ["Hf", 0.0385, 0.7548, 0.7193], ["O", 0.6887, 0.4402, 0.9054], ["O", 0.7144, 0.6818, 0.5999], ["O", 0.4249, 0.4713, 0.4827], ["O", 0.2931, 0.0437, 0.7596], ["O", 0.1408, 0.9031, 0.7037], ["O", 0.4497, 0.4372, 0.813], ["O", 0.8446, 0.5002, 0.7949], ["O", 0.189, 0.9038, 0.8175], ["O", 0.8715, 0.05, 0.657], ["Hf", 0.607, 0.618, 0.916], ["O", 0.3705, 0.8466, 0.7048], ["O", 0.9765, 0.2882, 0.6337], ["O", 0.0911, 0.5305, 0.4718], ["O", 0.4312, 0.2478, 0.6204], ["O", 0.2809, 0.6673, 0.4799], ["O", 0.7401, 0.877, 0.7084], ["Hf", 0.945, 0.085, 0.7647], ["O", 0.2807, 0.4666, 0.643], ["O", 0.749, 0.2288, 0.4911], ["O", 0.398, 0.9754, 0.6248], ["O", 0.2394, 0.4151, 0.8627], ["Hf", 0.5552, 0.7264, 0.8166], ["Hf", 0.5577, 0.5408, 0.5266], ["Hf", 0.5684, 0.4072, 0.859], ["O", 0.1229, 0.3447, 0.7129], ["O", 0.5862, 0.0923, 0.4554], ["Hf", 0.6807, 0.8923, 0.8884], ["O", 0.6189, 0.4473, 0.7391], ["O", 0.9538, 0.9088, 0.7617], ["O", 0.6634, 0.9622, 0.6412], ["O", 0.2506, 0.4824, 0.5474], ["Hf", 0.872, 0.3911, 0.919], ["O", 0.4474, 0.5216, 0.9019], ["O", 0.3539, 0.9376, 0.8699], ["Hf", 0.2303, 0.1996, 0.7388], ["Ta", 0.4889, 0.9054, 0.6664], ["O", 0.3044, 0.6318, 0.8356], ["O", 0.1014, 0.6141, 0.6917], ["Hf", 0.2158, 0.4895, 0.6974], ["O", 0.5577, 0.7556, 0.6546], ["Hf", 0.0387, 0.2276, 0.5818], ["O", 0.9562, 0.7048, 0.8334], ["O", 0.8463, 0.1839, 0.7249], ["O", 0.5144, 0.3636, 0.5611], ["Hf", 0.7671, 0.7959, 0.6508], ["O", 0.3844, 0.3685, 0.988], ["O", 0.5361, 0.7567, 0.9538], ["O", 0.6124, 0.5839, 0.8486], ["O", 0.8706, 0.9128, 0.8849]]}, "definitions": "The barrier for holes is the channel's valence edge less the insulator's, and that for electrons is the insulator's conduction edge less the channel's. By our own rule, the glass's valence edge passes over one filled level for every 20 anions, which in oxides usually puts it 0.2 to 0.7 eV under the highest, and with nitrogen can put it further. Its conduction edge passes over up to as many empty levels that are spread over fewer than ten atoms.", "run_times": ["r²SCAN and HSE06 on the channel's crystal in our DFT code (8 atoms): 227 s on 16 vCPUs (AMD EPYC).", "melt, quench and vibrations of the glass with PET-MAD, 6 runs (104 atoms): 1,465 to 3,469 s each on 4 vCPUs (AMD EPYC, Intel Xeon).", "r²SCAN relaxation of the glass in our DFT code, 6 runs (104 atoms): 164 to 480 s each on 16 vCPUs (AMD EPYC).", "levels of the glass in our DFT code, once with HSE06 and twice with dielectric-dependent PBE0, 6 runs (104 atoms): 425 to 805 s each on 16 vCPUs (AMD EPYC, Intel Xeon).", "melt and quench of the insulator on the channel with PET-MAD, 10 runs (230 atoms): 568 to 1,726 s each on 16 vCPUs (AMD EPYC, Intel Xeon).", "r²SCAN relaxation of the stack in our DFT code, 10 runs (230 atoms): 247 to 760 s each on 16 vCPUs (Intel Xeon)."]}